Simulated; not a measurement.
{"material": "amorphous Ti₀.₇Mg₀.₃O₁.₇ on In₂AsP", "family": "amorphous insulators on silicon, germanium and other cubic channels", "design": {"channel": "In2AsP", "host": "Ti", "guest": "Mg", "share": 0.3, "nitrogen": 0}, "what": "one periodic stack of amorphous Ti₀.₇Mg₀.₃O₁.₇ and In₂AsP(001), with two interfaces", "formula": "In48Mg17Ti40As20O109P20", "method": "A stack is periodic, with two abrupt interfaces on In₂AsP(001), and has no native oxide, interlayer, hydrogen or fixed charge. Both of the channel's faces end in In. The insulator has just enough extra anions to take the electrons of the faces' cut bonds. The channel is an unstrained, ordered cell of eight atoms, and not a random alloy. The insulator was melted and quenched between the faces by the learned potential PET-MAD, with every mass set to 25 u, under restraints that keep the channel whole, its back bonds free of anions, the anions apart and the film unpolarised. Then r²SCAN relaxed it for up to about eight steps at one k-point, with the channel's inner planes held, and lined up the two sides by the potentials at their atoms. The insulator's edges are medians over 6 cells of the glass alone, which PET-MAD quenched and r²SCAN relaxed. They are from PBE0 with 1/ε∞ of exact exchange, in one snapshot of PET-MAD's zero-point and 300 K vibrations. The channel's edges are HSE06's at r²SCAN's lattice, with the valence edge raised as spin–orbit coupling raises r²SCAN's. The code is our DFT code, but for the channel's lattice and spin–orbit shift and the glass's ε∞, which are VASP's.", "check_against_measurements": {"summary": "This method failed its check, against internal photoemission from one group on 12 channels and photoemission from seven groups on silicon. Between channels, a change in the insulator's conduction edge over the channel's valence edge was 0.68 eV off (root mean square), where 0.5 was allowed and predicting no change gives 0.70. A change of insulator was 0.69 eV off for electrons, against 0.64, and 0.87 for holes, against 0.92. Without silica, both were about twice as far off as predicting no change. Against internal photoemission, the conduction edges of insulators other than silica lay 0.5 eV too low on silicon, on average, and 0.5 eV too high on germanium. Barriers for holes were 0.7 eV too high on average, and Al₂O₃'s and HfO₂'s on silicon 0.9 to 2.3 eV too high. Nine of the alloy channels weren't compared, SiGe among them. The channel's gap, which the barrier for electrons subtracts, is unchecked, as are the density, the permittivity and the bonds.", "properties": {}}, "caveats": ["The potential feels no long-range field, and it sets where the ions near the interface end up, and so the interface's dipole. Melting eight pairs again in r²SCAN moved their mean barriers by up to 0.7 eV, and the standard errors leave that out.", "A stack has a gap if r²SCAN gives it over 0.3 eV at its one k-point. The others are averaged in, and the mean is unsound if they are the majority.", "By our own rule, a cell is partly crystallised if its cations' strongest Bragg peak is over half a perfect crystal's. Glassy ones have 0.15 to 0.4 of it, and some lie between.", "The hybrid's gaps of these glasses can miss those of real films by about 2 eV either way. Silica's is 9.9 eV against a measured 8.9 (Afanas'ev and Stesmans, 2000)."], "this_stack": {"electron_barrier_ev": 2.105, "hole_barrier_ev": 2.136, "r2scan_gap_at_one_k_point_ev": 1.478}, "mean_of_all_stacks": {"electron_barrier_ev": 2.041, "hole_barrier_ev": 2.195, "percent_with_a_gap": 100.0}, "partly_crystallised": false, "strongest_bragg_peak_of_the_cations": 0.268, "mean_atom_of_the_channel_faces": {"bonds_to_insulator_anions": 2.375, "bonds_to_insulator_cations": 0.375, "bonds_along_the_face": 0.0, "share_with_under_four_bonds": 0.0}, "largest_force_left_ev_angstrom": 0.12, "quench_ps": 14.7, "structure_from_learned_potential": {"lattice_angstrom": [[12.012, 0.0, 0.0], [0.0, 12.012, 0.0], [0.0, 0.0, 32.197]], "sites_fractional": [["In", 0.0065, 0.9915, 0.4682], ["In", 0.2609, 0.2824, 0.4514], ["In", 0.0138, 0.4784, 0.4738], ["In", 0.2333, 0.7341, 0.4753], ["In", 0.5331, 0.0082, 0.4633], ["In", 0.7303, 0.2418, 0.4656], ["In", 0.4925, 0.4906, 0.4593], ["In", 0.7708, 0.7743, 0.4604], ["P", 0.1176, 0.3897, 0.4109], ["As", 0.3776, 0.1201, 0.4217], ["P", 0.1245, 0.8625, 0.4227], ["As", 0.3736, 0.6392, 0.4214], ["P", 0.6218, 0.3677, 0.4173], ["As", 0.8843, 0.1316, 0.4233], ["P", 0.6366, 0.8804, 0.4143], ["As", 0.8842, 0.6165, 0.4246], ["In", 0.0033, 0.2497, 0.3712], ["In", 0.2424, 0.9939, 0.3748], ["In", 0.0017, 0.7442, 0.374], ["In", 0.2524, 0.5124, 0.3713], ["In", 0.5009, 0.2444, 0.3713], ["In", 0.7574, 0.0104, 0.372], ["In", 0.5081, 0.7544, 0.3724], ["In", 0.7492, 0.5027, 0.3747], ["P", 0.125, 0.125, 0.3264], ["As", 0.375, 0.375, 0.3264], ["P", 0.125, 0.625, 0.3264], ["As", 0.375, 0.875, 0.3264], ["P", 0.625, 0.125, 0.3264], ["As", 0.875, 0.375, 0.3264], ["P", 0.625, 0.625, 0.3264], ["As", 0.875, 0.875, 0.3264], ["In", 0.004, 0.0, 0.2798], ["In", 0.246, 0.25, 0.2798], ["In", 0.004, 0.5, 0.2798], ["In", 0.246, 0.75, 0.2798], ["In", 0.504, 0.0, 0.2798], ["In", 0.746, 0.25, 0.2798], ["In", 0.504, 0.5, 0.2798], ["In", 0.746, 0.75, 0.2798], ["P", 0.125, 0.375, 0.2332], ["As", 0.375, 0.125, 0.2332], ["P", 0.125, 0.875, 0.2332], ["As", 0.375, 0.625, 0.2332], ["P", 0.625, 0.375, 0.2332], ["As", 0.875, 0.125, 0.2332], ["P", 0.625, 0.875, 0.2332], ["As", 0.875, 0.625, 0.2332], ["In", 0.004, 0.25, 0.1865], ["In", 0.246, 0.0, 0.1865], ["In", 0.004, 0.75, 0.1865], ["In", 0.246, 0.5, 0.1865], ["In", 0.504, 0.25, 0.1865], ["In", 0.746, 0.0, 0.1865], ["In", 0.504, 0.75, 0.1865], ["In", 0.746, 0.5, 0.1865], ["P", 0.125, 0.125, 0.1399], ["As", 0.375, 0.375, 0.1399], ["P", 0.125, 0.625, 0.1399], ["As", 0.375, 0.875, 0.1399], ["P", 0.625, 0.125, 0.1399], ["As", 0.875, 0.375, 0.1399], ["P", 0.625, 0.625, 0.1399], ["As", 0.875, 0.875, 0.1399], ["In", 0.0042, 0.0001, 0.0924], ["In", 0.2474, 0.2487, 0.0939], ["In", 0.0035, 0.5009, 0.0929], ["In", 0.2426, 0.7526, 0.0913], ["In", 0.4987, 0.0068, 0.0926], ["In", 0.7414, 0.2518, 0.093], ["In", 0.5034, 0.505, 0.0921], ["In", 0.7476, 0.7442, 0.0943], ["P", 0.1219, 0.367, 0.0496], ["As", 0.3732, 0.133, 0.0438], ["P", 0.1117, 0.8683, 0.044], ["As", 0.3759, 0.6309, 0.0422], ["P", 0.6168, 0.3725, 0.0459], ["As", 0.8782, 0.1329, 0.0442], ["P", 0.6176, 0.8675, 0.0501], ["As", 0.8771, 0.6285, 0.0467], ["In", 0.0126, 0.2485, 0.9935], ["In", 0.2319, 0.0024, 0.0036], ["In", 0.9982, 0.743, 0.9882], ["In", 0.2388, 0.4943, 0.0042], ["In", 0.469, 0.2844, 0.9948], ["In", 0.76, 0.9785, 0.0115], ["In", 0.4838, 0.7817, 0.9966], ["In", 0.7675, 0.4735, 0.0052], ["O", 0.77, 0.5898, 0.6552], ["Ti", 0.8569, 0.4321, 0.6588], ["O", 0.1417, 0.6258, 0.7123], ["O", 0.6742, 0.9964, 0.7981], ["Ti", 0.0036, 0.4931, 0.9486], ["O", 0.3154, 0.2623, 0.7145], ["Mg", 0.0707, 0.5778, 0.6534], ["O", 0.4958, 0.9196, 0.6878], ["O", 0.862, 0.7723, 0.7069], ["Ti", 0.129, 0.8766, 0.8932], ["O", 0.2606, 0.8284, 0.5275], ["O", 0.9166, 0.2839, 0.745], ["Ti", 0.7741, 0.0808, 0.7702], ["Ti", 0.6903, 0.1339, 0.5536], ["O", 0.5662, 0.254, 0.9443], ["O", 0.0433, 0.8111, 0.8501], ["O", 0.2829, 0.8497, 0.8786], ["O", 0.155, 0.3272, 0.4996], ["Ti", 0.3733, 0.919, 0.9233], ["Ti", 0.4097, 0.2336, 0.7548], ["O", 0.9446, 0.4792, 0.6132], ["Ti", 0.4396, 0.5858, 0.6822], ["Mg", 0.5983, 0.1039, 0.9225], ["Mg", 0.4452, 0.0779, 0.6054], ["Ti", 0.3527, 0.8705, 0.6591], ["Mg", 0.9361, 0.1736, 0.6967], ["Ti", 0.9904, 0.3326, 0.8823], ["Mg", 0.147, 0.2815, 0.7916], ["O", 0.2523, 0.1939, 0.8926], ["O", 0.3371, 0.566, 0.638], ["O", 0.744, 0.4106, 0.7123], ["Ti", 0.5666, 0.7217, 0.8854], ["Ti", 0.5087, 0.0298, 0.802], ["Ti", 0.5993, 0.4551, 0.7235], ["O", 0.1307, 0.4172, 0.7554], ["O", 0.6754, 0.9776, 0.9522], ["Ti", 0.9494, 0.1113, 0.5983], ["Ti", 0.6614, 0.9091, 0.6119], ["O", 0.7012, 0.722, 0.9333], ["O", 0.1382, 0.8896, 0.5959], ["Ti", 0.6927, 0.5225, 0.8224], ["O", 0.7199, 0.7599, 0.5217], ["O", 0.668, 0.0208, 0.6459], ["O", 0.5533, 0.4462, 0.6633], ["O", 0.9197, 0.4632, 0.5251], ["O", 0.972, 0.717, 0.6389], ["O", 0.3708, 0.9075, 0.9822], ["O", 0.1271, 0.0587, 0.5076], ["Ti", 0.8204, 0.7331, 0.6547], ["O", 0.3444, 0.0122, 0.556], ["Mg", 0.1926, 0.7816, 0.7345], ["O", 0.0776, 0.8052, 0.9356], ["Mg", 0.1251, 0.2211, 0.544], ["O", 0.9421, 0.9867, 0.5629], ["Mg", 0.2712, 0.3495, 0.9161], ["O", 0.1502, 0.1029, 0.5868], ["O", 0.8459, 0.6657, 0.8682], ["O", 0.8753, 0.258, 0.855], ["O", 0.9592, 0.5064, 0.6963], ["O", 0.6688, 0.375, 0.8598], ["O", 0.0918, 0.3324, 0.8447], ["O", 0.7516, 0.2653, 0.5283], ["O", 0.0007, 0.2033, 0.9198], ["O", 0.4158, 0.3337, 0.8815], ["O", 0.3293, 0.5256, 0.5617], ["O", 0.2181, 0.8681, 0.6831], ["Ti", 0.0633, 0.7539, 0.5941], ["O", 0.6953, 0.1039, 0.7222], ["O", 0.5182, 0.9214, 0.5918], ["Ti", 0.7598, 0.8645, 0.9311], ["Ti", 0.8954, 0.7976, 0.8524], ["O", 0.6167, 0.4578, 0.7809], ["Ti", 0.3651, 0.8382, 0.8249], ["O", 0.5281, 0.164, 0.8354], ["O", 0.5084, 0.8697, 0.7979], ["O", 0.1403, 0.14, 0.9767], ["O", 0.7011, 0.4842, 0.9454], ["O", 0.8571, 0.9102, 0.8898], ["Ti", 0.8028, 0.3522, 0.7637], ["O", 0.5013, 0.1596, 0.6615], ["O", 0.7352, 0.3952, 0.6161], ["O", 0.4892, 0.7087, 0.5474], ["O", 0.1652, 0.5696, 0.4956], ["O", 0.4748, 0.8893, 0.5015], ["Ti", 0.4118, 0.8657, 0.5492], ["O", 0.5539, 0.4973, 0.5744], ["O", 0.1112, 0.398, 0.9281], ["Ti", 0.1935, 0.9872, 0.5537], ["Ti", 0.0472, 0.5387, 0.7409], ["O", 0.6346, 0.5783, 0.8774], ["Mg", 0.4477, 0.3119, 0.6752], ["O", 0.9785, 0.646, 0.7735], ["O", 0.3262, 0.0068, 0.6394], ["O", 0.8982, 0.6229, 0.9519], ["O", 0.6544, 0.8256, 0.7422], ["O", 0.7392, 0.5985, 0.5755], ["O", 0.063, 0.0199, 0.8833], ["O", 0.3259, 0.2534, 0.804], ["Ti", 0.4189, 0.6433, 0.5943], ["O", 0.3868, 0.3353, 0.6177], ["O", 0.8545, 0.8594, 0.9759], ["O", 0.9039, 0.0482, 0.7354], ["O", 0.9005, 0.0523, 0.8134], ["O", 0.0046, 0.0815, 0.6502], ["O", 0.8771, 0.8918, 0.4903], ["O", 0.6677, 0.7973, 0.6582], ["O", 0.4089, 0.7339, 0.6955], ["O", 0.3577, 0.4044, 0.4877], ["Ti", 0.659, 0.8163, 0.801], ["Ti", 0.1397, 0.1175, 0.9178], ["Ti", 0.9284, 0.7782, 0.7564], ["O", 0.5339, 0.6451, 0.6314], ["O", 0.9228, 0.3989, 0.9834], ["Ti", 0.7847, 0.5903, 0.9158], ["O", 0.7261, 0.1268, 0.8853], ["O", 0.6221, 0.5666, 0.4896], ["O", 0.3438, 0.3898, 0.9689], ["O", 0.5232, 0.3158, 0.7324], ["Ti", 0.5706, 0.7773, 0.7021], ["O", 0.1033, 0.5858, 0.9786], ["O", 0.9564, 0.7427, 0.5529], ["Ti", 0.2403, 0.4554, 0.5231], ["O", 0.8256, 0.4641, 0.8019], ["O", 0.4741, 0.0912, 0.7501], ["Ti", 0.3878, 0.2081, 0.8558], ["O", 0.4813, 0.7887, 0.9306], ["O", 0.8033, 0.8266, 0.6046], ["O", 0.9259, 0.3009, 0.658], ["O", 0.3757, 0.0066, 0.826], ["O", 0.3576, 0.7788, 0.6076], ["Mg", 0.9032, 0.5848, 0.5655], ["O", 0.5769, 0.612, 0.7147], ["O", 0.6433, 0.1087, 0.4935], ["O", 0.7172, 0.9731, 0.5586], ["O", 0.4506, 0.7219, 0.8513], ["O", 0.0496, 0.8716, 0.7562], ["O", 0.2226, 0.9841, 0.9334], ["Ti", 0.846, 0.8749, 0.5493], ["O", 0.3813, 0.4821, 0.714], ["Mg", 0.8974, 0.0825, 0.8758], ["O", 0.1685, 0.4224, 0.6534], ["Ti", 0.2794, 0.4375, 0.612], ["Mg", 0.5831, 0.3934, 0.9108], ["O", 0.8033, 0.1498, 0.5944], ["O", 0.9879, 0.2501, 0.5744], ["O", 0.7338, 0.2251, 0.79], ["Mg", 0.2367, 0.41, 0.7102], ["O", 0.4518, 0.0347, 0.9092], ["O", 0.1345, 0.6286, 0.5977], ["Ti", 0.0106, 0.0239, 0.7754], ["Ti", 0.652, 0.5263, 0.6188], ["Mg", 0.5369, 0.3374, 0.5902], ["O", 0.6691, 0.6668, 0.8024], ["O", 0.655, 0.829, 0.8626], ["Ti", 0.574, 0.0601, 0.6911], ["Mg", 0.8526, 0.3476, 0.5648], ["O", 0.1064, 0.1306, 0.7721], ["O", 0.8333, 0.8247, 0.7992], ["O", 0.2801, 0.7963, 0.7855], ["Ti", 0.725, 0.2399, 0.8493], ["O", 0.9161, 0.4663, 0.8997], ["Ti", 0.6305, 0.6402, 0.5367], ["Mg", 0.1563, 0.0019, 0.6436], ["O", 0.1814, 0.3761, 0.5726], ["O", 0.5597, 0.1803, 0.5753], ["Mg", 0.0517, 0.3513, 0.6175]]}, "structure_after_r2scan": {"lattice_angstrom": [[12.012, 0.0, 0.0], [0.0, 12.012, 0.0], [0.0, 0.0, 32.197]], "sites_fractional": [["In", 0.0076, 0.9941, 0.469], ["In", 0.2596, 0.2853, 0.4525], ["In", 0.0171, 0.4775, 0.4752], ["In", 0.2333, 0.7358, 0.4773], ["In", 0.5337, 0.0107, 0.4653], ["In", 0.7292, 0.2423, 0.4681], ["In", 0.4922, 0.4903, 0.4603], ["In", 0.7733, 0.779, 0.4619], ["P", 0.1179, 0.3912, 0.411], ["As", 0.3767, 0.1215, 0.4236], ["P", 0.1247, 0.8632, 0.4238], ["As", 0.3738, 0.6406, 0.4229], ["P", 0.6223, 0.3678, 0.4184], ["As", 0.8836, 0.134, 0.4247], ["P", 0.6364, 0.8827, 0.4158], ["As", 0.884, 0.6178, 0.4263], ["In", 0.0033, 0.2497, 0.3715], ["In", 0.2432, 0.9946, 0.3755], ["In", 0.0011, 0.7439, 0.3746], ["In", 0.2543, 0.5143, 0.3719], ["In", 0.5004, 0.2439, 0.3722], ["In", 0.7578, 0.0112, 0.3727], ["In", 0.5084, 0.7548, 0.3733], ["In", 0.75, 0.5039, 0.3754], ["P", 0.125, 0.125, 0.3264], ["As", 0.375, 0.375, 0.3264], ["P", 0.125, 0.625, 0.3264], ["As", 0.375, 0.875, 0.3264], ["P", 0.625, 0.125, 0.3264], ["As", 0.875, 0.375, 0.3264], ["P", 0.625, 0.625, 0.3264], ["As", 0.875, 0.875, 0.3264], ["In", 0.004, 0.0, 0.2798], ["In", 0.246, 0.25, 0.2798], ["In", 0.004, 0.5, 0.2798], ["In", 0.246, 0.75, 0.2798], ["In", 0.504, 0.0, 0.2798], ["In", 0.746, 0.25, 0.2798], ["In", 0.504, 0.5, 0.2798], ["In", 0.746, 0.75, 0.2798], ["P", 0.125, 0.375, 0.2332], ["As", 0.375, 0.125, 0.2332], ["P", 0.125, 0.875, 0.2332], ["As", 0.375, 0.625, 0.2332], ["P", 0.625, 0.375, 0.2332], ["As", 0.875, 0.125, 0.2332], ["P", 0.625, 0.875, 0.2332], ["As", 0.875, 0.625, 0.2332], ["In", 0.004, 0.25, 0.1865], ["In", 0.246, 0.0, 0.1865], ["In", 0.004, 0.75, 0.1865], ["In", 0.246, 0.5, 0.1865], ["In", 0.504, 0.25, 0.1865], ["In", 0.746, 0.0, 0.1865], ["In", 0.504, 0.75, 0.1865], ["In", 0.746, 0.5, 0.1865], ["P", 0.125, 0.125, 0.1399], ["As", 0.375, 0.375, 0.1399], ["P", 0.125, 0.625, 0.1399], ["As", 0.375, 0.875, 0.1399], ["P", 0.625, 0.125, 0.1399], ["As", 0.875, 0.375, 0.1399], ["P", 0.625, 0.625, 0.1399], ["As", 0.875, 0.875, 0.1399], ["In", 0.0028, 0.0012, 0.0914], ["In", 0.2508, 0.2453, 0.0935], ["In", 0.0043, 0.5004, 0.0929], ["In", 0.2435, 0.7501, 0.0914], ["In", 0.5019, 0.0046, 0.0921], ["In", 0.7467, 0.2452, 0.0918], ["In", 0.5055, 0.5002, 0.0923], ["In", 0.7475, 0.7455, 0.0942], ["P", 0.122, 0.3638, 0.0507], ["As", 0.378, 0.13, 0.0432], ["P", 0.1087, 0.8626, 0.0451], ["As", 0.3752, 0.6232, 0.0438], ["P", 0.6141, 0.363, 0.046], ["As", 0.8844, 0.1336, 0.0405], ["P", 0.6223, 0.8691, 0.0485], ["As", 0.8739, 0.6248, 0.0471], ["In", 0.0287, 0.2528, 0.9894], ["In", 0.238, 0.9916, 0.0066], ["In", 0.9886, 0.7408, 0.9888], ["In", 0.2385, 0.487, 0.0041], ["In", 0.4706, 0.2783, 0.9912], ["In", 0.7626, 0.9797, 0.0073], ["In", 0.4877, 0.7687, 0.9994], ["In", 0.7669, 0.4642, 0.0074], ["O", 0.7704, 0.5972, 0.6573], ["Ti", 0.8537, 0.4339, 0.6603], ["O", 0.1358, 0.6292, 0.7136], ["O", 0.6711, 0.9968, 0.8024], ["Ti", 0.0005, 0.4935, 0.9513], ["O", 0.3072, 0.2623, 0.7157], ["Mg", 0.0672, 0.5805, 0.6553], ["O", 0.4941, 0.9219, 0.6918], ["O", 0.8598, 0.7829, 0.7098], ["Ti", 0.1289, 0.8655, 0.8942], ["O", 0.261, 0.8333, 0.5289], ["O", 0.9124, 0.2912, 0.7441], ["Ti", 0.7702, 0.084, 0.7751], ["Ti", 0.69, 0.1387, 0.5568], ["O", 0.5596, 0.2476, 0.9386], ["O", 0.0438, 0.7959, 0.852], ["O", 0.2799, 0.8345, 0.8799], ["O", 0.1531, 0.3297, 0.5009], ["Ti", 0.374, 0.8954, 0.9263], ["Ti", 0.4038, 0.2321, 0.7555], ["O", 0.9411, 0.4827, 0.6143], ["Ti", 0.4355, 0.5864, 0.6848], ["Mg", 0.5977, 0.1036, 0.9111], ["Mg", 0.4454, 0.0821, 0.6086], ["Ti", 0.3514, 0.8711, 0.6612], ["Mg", 0.9312, 0.1782, 0.6977], ["Ti", 0.0291, 0.3301, 0.8876], ["Mg", 0.154, 0.2929, 0.7978], ["O", 0.2742, 0.1859, 0.8991], ["O", 0.3376, 0.5697, 0.6392], ["O", 0.7407, 0.4116, 0.7117], ["Ti", 0.5561, 0.7138, 0.887], ["Ti", 0.4971, 0.0263, 0.8073], ["Ti", 0.5971, 0.4561, 0.7247], ["O", 0.1264, 0.4233, 0.7594], ["O", 0.6801, 0.9857, 0.9472], ["Ti", 0.9492, 0.1161, 0.6007], ["Ti", 0.6601, 0.9144, 0.615], ["O", 0.687, 0.7213, 0.9395], ["O", 0.1392, 0.8933, 0.5977], ["Ti", 0.7025, 0.5229, 0.825], ["O", 0.7205, 0.764, 0.523], ["O", 0.6656, 0.0256, 0.6499], ["O", 0.549, 0.4462, 0.6663], ["O", 0.9214, 0.4681, 0.5266], ["O", 0.9719, 0.7229, 0.6421], ["O", 0.3732, 0.8929, 0.9855], ["O", 0.1252, 0.0627, 0.5095], ["Ti", 0.8205, 0.7408, 0.6573], ["O", 0.3441, 0.0156, 0.5589], ["Mg", 0.1868, 0.7836, 0.7356], ["O", 0.0736, 0.8002, 0.9374], ["Mg", 0.1236, 0.2224, 0.5449], ["O", 0.9411, 0.9901, 0.5662], ["Mg", 0.2693, 0.3543, 0.9154], ["O", 0.1508, 0.1063, 0.5887], ["O", 0.8338, 0.6563, 0.8725], ["O", 0.9217, 0.2656, 0.8528], ["O", 0.9552, 0.5086, 0.6983], ["O", 0.695, 0.384, 0.8634], ["O", 0.1508, 0.3399, 0.8572], ["O", 0.7532, 0.2681, 0.5308], ["O", 0.0141, 0.1901, 0.9207], ["O", 0.4178, 0.3523, 0.8806], ["O", 0.3286, 0.529, 0.5632], ["O", 0.2161, 0.8691, 0.6846], ["Ti", 0.0617, 0.7586, 0.5967], ["O", 0.6895, 0.1085, 0.7275], ["O", 0.5183, 0.9261, 0.5949], ["Ti", 0.7494, 0.8656, 0.9265], ["Ti", 0.8969, 0.7843, 0.8548], ["O", 0.6322, 0.4546, 0.7828], ["Ti", 0.3583, 0.8309, 0.8259], ["O", 0.516, 0.1464, 0.8476], ["O", 0.5074, 0.8689, 0.8035], ["O", 0.1493, 0.1286, 0.9785], ["O", 0.6955, 0.4788, 0.9484], ["O", 0.8606, 0.9037, 0.8886], ["Ti", 0.8003, 0.3594, 0.7639], ["O", 0.4974, 0.1642, 0.6664], ["O", 0.7275, 0.3999, 0.6187], ["O", 0.4904, 0.7129, 0.5493], ["O", 0.166, 0.5713, 0.4973], ["O", 0.477, 0.8935, 0.5045], ["Ti", 0.411, 0.8694, 0.5516], ["O", 0.5494, 0.507, 0.5782], ["O", 0.1151, 0.3749, 0.9415], ["Ti", 0.1932, 0.9904, 0.5553], ["Ti", 0.0424, 0.5437, 0.7431], ["O", 0.6242, 0.5727, 0.8812], ["Mg", 0.4384, 0.3167, 0.6786], ["O", 0.9758, 0.6532, 0.7754], ["O", 0.3273, 0.0087, 0.6423], ["O", 0.891, 0.6114, 0.9527], ["O", 0.6498, 0.8215, 0.747], ["O", 0.7393, 0.6016, 0.5764], ["O", 0.075, 0.0116, 0.8837], ["O", 0.3288, 0.2567, 0.8051], ["Ti", 0.4232, 0.6427, 0.5961], ["O", 0.3862, 0.3393, 0.6204], ["O", 0.847, 0.8551, 0.9722], ["O", 0.9007, 0.0577, 0.7385], ["O", 0.9001, 0.0534, 0.8162], ["O", 0.0051, 0.0863, 0.6526], ["O", 0.8772, 0.8972, 0.4928], ["O", 0.6672, 0.8035, 0.6622], ["O", 0.4079, 0.7358, 0.6975], ["O", 0.3568, 0.4052, 0.4889], ["Ti", 0.6584, 0.8191, 0.805], ["Ti", 0.1559, 0.1042, 0.9207], ["Ti", 0.9271, 0.7866, 0.7591], ["O", 0.5358, 0.6483, 0.6355], ["O", 0.9171, 0.3943, 0.9832], ["Ti", 0.7607, 0.5986, 0.9212], ["O", 0.7512, 0.1416, 0.8851], ["O", 0.6202, 0.5684, 0.4911], ["O", 0.3477, 0.3895, 0.9683], ["O", 0.5157, 0.3209, 0.7362], ["Ti", 0.5678, 0.7789, 0.7048], ["O", 0.1042, 0.5828, 0.9789], ["O", 0.9544, 0.7481, 0.5556], ["Ti", 0.2409, 0.457, 0.5246], ["O", 0.8352, 0.4673, 0.8026], ["O", 0.4721, 0.092, 0.7552], ["Ti", 0.3861, 0.2234, 0.8586], ["O", 0.4688, 0.7598, 0.9334], ["O", 0.8, 0.8297, 0.6069], ["O", 0.9244, 0.3041, 0.6582], ["O", 0.3593, 0.9946, 0.824], ["O", 0.361, 0.7803, 0.6094], ["Mg", 0.9042, 0.5898, 0.5665], ["O", 0.5725, 0.6111, 0.7182], ["O", 0.64, 0.1131, 0.4968], ["O", 0.7168, 0.9777, 0.5616], ["O", 0.4465, 0.7144, 0.8511], ["O", 0.0481, 0.88, 0.7595], ["O", 0.2276, 0.9702, 0.9358], ["Ti", 0.845, 0.8798, 0.5514], ["O", 0.372, 0.4828, 0.7149], ["Mg", 0.9156, 0.0752, 0.8782], ["O", 0.166, 0.4272, 0.6547], ["Ti", 0.2789, 0.4405, 0.6135], ["Mg", 0.5825, 0.3937, 0.9085], ["O", 0.803, 0.1525, 0.5976], ["O", 0.987, 0.2534, 0.5756], ["O", 0.7425, 0.2309, 0.7953], ["Mg", 0.2278, 0.4097, 0.7124], ["O", 0.4654, 0.9946, 0.9101], ["O", 0.1308, 0.6323, 0.5998], ["Ti", 0.0097, 0.0341, 0.7776], ["Ti", 0.6539, 0.5386, 0.6203], ["Mg", 0.5484, 0.344, 0.6], ["O", 0.6691, 0.6691, 0.8089], ["O", 0.6521, 0.8278, 0.8699], ["Ti", 0.5717, 0.0632, 0.6949], ["Mg", 0.8541, 0.3538, 0.5657], ["O", 0.1035, 0.1438, 0.7782], ["O", 0.8323, 0.8248, 0.8032], ["O", 0.2768, 0.7857, 0.7859], ["Ti", 0.7721, 0.2579, 0.8525], ["O", 0.9618, 0.464, 0.8972], ["Ti", 0.6301, 0.6451, 0.5373], ["Mg", 0.1572, 0.0062, 0.6448], ["O", 0.1816, 0.3786, 0.5739], ["O", 0.5633, 0.1866, 0.5807], ["Mg", 0.0509, 0.3563, 0.6181]]}, "definitions": "The barrier for holes is the channel's valence edge less the insulator's, and that for electrons is the insulator's conduction edge less the channel's. By our own rule, the glass's valence edge passes over one filled level for every 20 anions, which in oxides usually puts it 0.2 to 0.7 eV under the highest, and with nitrogen can put it further. Its conduction edge passes over up to as many empty levels that are spread over fewer than ten atoms.", "run_times": ["r²SCAN and HSE06 on the channel's crystal in our DFT code (8 atoms): 118 s on 16 vCPUs (AMD EPYC).", "melt, quench and vibrations of the glass with PET-MAD, 6 runs (108 atoms): 1,388 to 2,891 s each on 4 vCPUs (AMD EPYC, Intel Xeon).", "r²SCAN relaxation of the glass in our DFT code, 6 runs (108 atoms): 123 to 564 s each on 16 vCPUs (AMD EPYC).", "levels of the glass in our DFT code, once with HSE06 and twice with dielectric-dependent PBE0, 6 runs (108 atoms): 455 to 733 s each on 16 vCPUs (AMD EPYC, Intel Xeon).", "melt and quench of the insulator on the channel with PET-MAD, 10 runs (254 atoms): 602 to 1,450 s each on 16 vCPUs (AMD EPYC, Intel Xeon).", "r²SCAN relaxation of the stack in our DFT code, 10 runs (254 atoms): 423 to 854 s each on 16 vCPUs (AMD EPYC, Intel Xeon)."]}